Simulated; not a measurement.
{"formula": "BrF4·2HF", "space_group": "Pc", "property": "Bader charges", "method": {"name": "r²SCAN+rVV10, with Bader's analysis of the density", "program": "our DFT code", "known_error": "In our tests on over 100 crystals, our DFT code's and VASP's mean charges of an element differed by 0.01 e in the median, and by about 0.3 e at most, in perchlorates, where our DFT code's match a calculation with all the electrons."}, "notes": ["Sites are numbered by element in the order of the structure's list, and are given only where an element's atoms differ by 0.05 e or more.", "A Bader charge is not an oxidation state: in a salt it's usually smaller, and in an alloy it also counts how the atoms share the space.", "Our own script averages the atoms' charges, and gives any maximum of the density on a bond between two like atoms of a non-metal or metalloid to those atoms.", "The remaining notes are on the crystal's structure and ground state.", "r²SCAN+rVV10 can choose the wrong magnetic order, or give one to a crystal that really has none."], "caution": "The crystal's structure or ground state is in some doubt; see the notes after the results.", "values": {"mean_charges_e": {"H": 0.76, "Br": 2.0, "F": -0.59}, "charges_of_unlike_sites_e": {"F1": -0.76, "F2": -0.5, "F3": -0.51, "F4": -0.5, "F5": -0.51, "F6": -0.75}, "mean_basin_volumes_Å3": {"H": 0.9, "Br": 14.2, "F": 15.7}}, "structure": {"cell": {"a": 4.225, "b": 4.133, "c": 12.975, "beta": 98.52}, "sites": [["H", "2a", 0, 0.1216, 0], ["H", "2a", 0.0739, 0.3757, 0.5038], ["Br", "2a", 0.496, 0.2931, 0.2439], ["F", "2a", 0.1963, 0.4249, 0.0148], ["F", "2a", 0.2607, 0.1312, 0.3383], ["F", "2a", 0.3911, 0.066, 0.6635], ["F", "2a", 0.6855, 0.4248, 0.8414], ["F", "2a", 0.8189, 0.3732, 0.168], ["F", "2a", 0.879, 0.0777, 0.4908]], "relaxed_in": "r²SCAN+rVV10", "starting_structure": "a calculated one from the Alexandria database"}, "ground_state": {"method": "r²SCAN+rVV10", "program": "our DFT code", "energy_above_hull_meV_per_atom": 69, "magnetic_order": "antiferromagnetic"}, "notes_on_the_results": {"notes": ["The remaining notes are on the crystal's structure and ground state.", "The crystal's relaxation began in space group P2_1/c with 18 atoms in the primitive cell, and didn't keep that symmetry.", "Against the structure on which the magnetic orders were first compared, the lowest one's relaxation shifts atoms by up to 0.25 Å.", "Where a spin is spread over several atoms, as here, the gap in r²SCAN+rVV10 was typically about half of HSE06's in our tests."]}, "run_times": {"this_property": ["Our DFT code, r²SCAN+rVV10 single point with Bader charges (36 atoms, 84 k-points, spin-polarised): 34 s on 16 vCPUs (AMD EPYC)."]}}